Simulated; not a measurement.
{"formula": "La2Bi2TeSe", "space_group": "P4mm", "property": "plasma frequency and Fermi velocity", "method": {"name": "r²SCAN+rVV10", "program": "The DFT code and BoltzTraP2 26.3.1", "known_error": "In our tests on 28 metals, its plasma frequencies missed the measured ones by 13% in the median and were mostly too high, most of all in the magnets Fe and FeSn, at 1.7 and 2.6 times the measured."}, "caution": "Some of these results are doubtful; see the notes after them.", "values": {"plasma_frequency_eV": null, "rms_fermi_velocity_1e5_m_per_s": null, "resistivity_times_mean_free_path_1e-16_ohm_m2": null}, "structure": {"cell": {"a": 4.421, "c": 9.525}, "sites": [["La", "1a", 0, 0, 0], ["La", "1b", 0.5, 0.5, 0.4109], ["Bi", "2c", 0.5, 0, 0.706], ["Te", "1a", 0, 0, 0.3351], ["Se", "1b", 0.5, 0.5, 0.0753]], "relaxed_in": "r²SCAN+rVV10", "starting_structure": "a calculated one from the Open Quantum Materials Database"}, "ground_state": {"method": "r²SCAN+rVV10", "program": "dft", "energy_above_hull_meV_per_atom": 35, "magnetic_order": "none"}, "notes_on_the_results": {"notes": ["The sums over the Fermi surface are at 300 K, without spin–orbit coupling. The plasma frequency is Drude's, unscreened. All electrons are taken to have one mean free path λ, which isn't calculated. Correlations that make electrons heavier are left out. The figures below failed a check, so they are only a guide, and aren't given as values.", "The plasma frequency is 4.66 eV in the ab plane and 0.47 along c, with a root mean square of 3.81. The root-mean-square velocity is 11.9 × 10⁵ m/s. On their own k-mesh, these sums have 0.12 states per eV and atom at the Fermi level.", "The resistivity times λ is 30.8 × 10⁻¹⁶ Ω m² in the ab plane and 1400 along c, with a harmonic mean of 45.6. A product of over 999 isn't given as a value, since it is only rough, and the k-mesh's noise can make it far too low.", "These figures aren't settled: between the two densest k-meshes that were used, the lowest, the middle and the highest plasma frequency differ by 0.00, 0.53 and 0.53 eV, and their root mean square by 11%.", "These figures fail our check of the slopes at some points, where the interpolated ones are about 15% too shallow."]}, "run_times": {"this_property": ["r²SCAN+rVV10 single point with band energies, 2 runs (6 atoms, 128 k-points): 11 s (bands at 50 k-points) and 17 s (bands at 126 k-points) on 4 vCPUs (AMD EPYC).", "r²SCAN+rVV10 single point with band energies, 16 runs (6 atoms, 128 k-points): from 9 s (bands at 320 k-points) to 89 s (bands at 2,520 k-points) on 16 vCPUs, summing to 13 min.", "BoltzTraP2, band interpolation and Boltzmann transport, 5 runs (6 atoms, 4 bands): from 5 s (50 irreducible k-points) to 24 s (1,771 irreducible k-points) on 4 vCPUs (Intel Xeon), summing to 53 s.", "BoltzTraP2, band interpolation and Boltzmann transport, 2 runs (6 atoms, 4 bands): 2.1 min (4,620 irreducible k-points) and 19 min (12,600 irreducible k-points) on 32 vCPUs.", "Together these used 15 vCPU-hours."]}}